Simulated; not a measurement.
{"formula": "MnHfTiO6", "space_group": "P4_2nm", "property": "infrared spectrum", "method": {"name": "r²SCAN+U (U = 1.7 eV on Mn and 1.4 eV on Ti), from the harmonic vibrations at Γ and the Born charges, with those charges from Berry phases, and with the electronic permittivity in HSE06", "program": "dft", "known_error": "In our tests of r²SCAN on 200 measured infrared and Raman lines of 41 crystals, half of the frequencies were within 1.6% and nine in ten within 7%, soft ones worst, but no intensity was compared with a measurement; none of those tests was on a magnet."}, "notes": ["In our tests HSE06's electronic permittivity was 5% below the measured one in MnO, and 7 to 25% below PBEsol+U's in four oxides.", "By symmetry, the optical modes are 3B1 + 9B2, seen in Raman spectra alone; 8A1 + 14E, seen in both Raman and infrared spectra; and 3A2, seen in neither.", "Only a few kinds of bond are examined in naming a mode's motion, so it may also stretch others.", "The magnetic order has less symmetry than the atoms, and the modes are averaged over its domains, so any splitting that it causes is left out.", "The lines are at their harmonic, transverse frequencies. Stability away from Γ wasn't calculated. Intensities are areas, averaged over directions and for a mole of the formula as it's written. A relative one has the largest as 100, and is null where symmetry forbids the line. Brackets give the direction of the field that is absorbed. Only the main shares of the kinetic energy are given.", "The values leave out spin–orbit coupling.", "The remaining notes are on the crystal's structure and ground state.", "In our tests on oxides, the gap in r²SCAN with a U missed measured ones by 0.5 eV on average, and was about as often too wide as too narrow.", "r²SCAN+U can choose the wrong magnetic order, or give one to a crystal that really has none."], "values": {"infrared_active_lines": 22, "strongest_line_cm-1": 268, "its_intensity_km_per_mol": 4008, "total_intensity_km_per_mol": 15580, "highest_polar_longitudinal_frequency_cm-1": 789, "lines": [{"frequency_cm-1": 66, "symmetry": "E (⊥ c)", "relative_intensity": 0, "raman_active": true, "kinetic_energy": "Hf 81%"}, {"frequency_cm-1": 125, "symmetry": "B2", "relative_intensity": null, "raman_active": true, "kinetic_energy": "Hf 78%"}, {"frequency_cm-1": 130, "symmetry": "B1", "relative_intensity": null, "raman_active": true, "kinetic_energy": "O 100%"}, {"frequency_cm-1": 154, "symmetry": "E (⊥ c)", "relative_intensity": 0, "raman_active": true, "kinetic_energy": "Mn 41%, Ti 38%"}, {"frequency_cm-1": 177, "symmetry": "E (⊥ c)", "relative_intensity": 29, "raman_active": true, "kinetic_energy": "Hf 45%, O 40%"}, {"frequency_cm-1": 195, "symmetry": "A2", "relative_intensity": null, "raman_active": false, "kinetic_energy": "O 100%"}, {"frequency_cm-1": 238, "symmetry": "A1 (∥ c)", "relative_intensity": 47, "raman_active": true, "kinetic_energy": "O 46%, Hf 45%"}, {"frequency_cm-1": 259, "symmetry": "A2", "relative_intensity": null, "raman_active": false, "kinetic_energy": "O 100%"}, {"frequency_cm-1": 268, "symmetry": "E (⊥ c)", "relative_intensity": 100, "raman_active": true, "kinetic_energy": "Ti 61%, O 36%"}, {"frequency_cm-1": 288, "symmetry": "E (⊥ c)", "relative_intensity": 5, "raman_active": true, "kinetic_energy": "O 77%"}, {"frequency_cm-1": 292, "symmetry": "B2", "relative_intensity": null, "raman_active": true, "kinetic_energy": "Mn 36%, Ti 28%, O 21%"}, {"frequency_cm-1": 304, "symmetry": "E (⊥ c)", "relative_intensity": 2, "raman_active": true, "kinetic_energy": "O 75%, Ti 21%"}, {"frequency_cm-1": 339, "symmetry": "B1", "relative_intensity": null, "raman_active": true, "kinetic_energy": "O 100%"}, {"frequency_cm-1": 340, "symmetry": "E (⊥ c)", "relative_intensity": 26, "raman_active": true, "kinetic_energy": "Mn 61%, O 28%", "motion": "stretches Mn–O"}, {"frequency_cm-1": 343, "symmetry": "A1 (∥ c)", "relative_intensity": 62, "raman_active": true, "kinetic_energy": "Ti 74%, O 17%", "motion": "stretches Ti–O"}, {"frequency_cm-1": 349, "symmetry": "B2", "relative_intensity": null, "raman_active": true, "kinetic_energy": "Ti 38%, Mn 33%, O 29%"}, {"frequency_cm-1": 360, "symmetry": "E (⊥ c)", "relative_intensity": 2, "raman_active": true, "kinetic_energy": "O 50%, Mn 34%"}, {"frequency_cm-1": 399, "symmetry": "E (⊥ c)", "relative_intensity": 0, "raman_active": true, "kinetic_energy": "O 83%", "motion": "stretches Ti–O"}, {"frequency_cm-1": 401, "symmetry": "B1", "relative_intensity": null, "raman_active": true, "kinetic_energy": "O 100%"}, {"frequency_cm-1": 429, "symmetry": "A1 (∥ c)", "relative_intensity": 25, "raman_active": true, "kinetic_energy": "Mn 73%, O 16%", "motion": "stretches Mn–O"}, {"frequency_cm-1": 429, "symmetry": "A2", "relative_intensity": null, "raman_active": false, "kinetic_energy": "O 100%"}, {"frequency_cm-1": 436, "symmetry": "E (⊥ c)", "relative_intensity": 1, "raman_active": true, "kinetic_energy": "O 97%"}, {"frequency_cm-1": 438, "symmetry": "B2", "relative_intensity": null, "raman_active": true, "kinetic_energy": "O 98%"}, {"frequency_cm-1": 470, "symmetry": "E (⊥ c)", "relative_intensity": 6, "raman_active": true, "kinetic_energy": "O 98%"}, {"frequency_cm-1": 488, "symmetry": "E (⊥ c)", "relative_intensity": 40, "raman_active": true, "kinetic_energy": "O 89%", "motion": "stretches Mn–O"}, {"frequency_cm-1": 514, "symmetry": "A1 (∥ c)", "relative_intensity": 2, "raman_active": true, "kinetic_energy": "O 98%"}, {"frequency_cm-1": 529, "symmetry": "E (⊥ c)", "relative_intensity": 13, "raman_active": true, "kinetic_energy": "O 96%", "motion": "stretches Mn–O"}, {"frequency_cm-1": 532, "symmetry": "A1 (∥ c)", "relative_intensity": 0, "raman_active": true, "kinetic_energy": "O 99%"}, {"frequency_cm-1": 556, "symmetry": "B2", "relative_intensity": null, "raman_active": true, "kinetic_energy": "O 96%", "motion": "stretches Ti–O and Mn–O"}, {"frequency_cm-1": 557, "symmetry": "E (⊥ c)", "relative_intensity": 26, "raman_active": true, "kinetic_energy": "O 90%"}, {"frequency_cm-1": 627, "symmetry": "B2", "relative_intensity": null, "raman_active": true, "kinetic_energy": "O 93%"}, {"frequency_cm-1": 633, "symmetry": "A1 (∥ c)", "relative_intensity": 0, "raman_active": true, "kinetic_energy": "O 100%"}, {"frequency_cm-1": 676, "symmetry": "B2", "relative_intensity": null, "raman_active": true, "kinetic_energy": "O 82%"}, {"frequency_cm-1": 707, "symmetry": "A1 (∥ c)", "relative_intensity": 0, "raman_active": true, "kinetic_energy": "O 100%", "motion": "stretches Mn–O and Ti–O"}, {"frequency_cm-1": 718, "symmetry": "B2", "relative_intensity": null, "raman_active": true, "kinetic_energy": "O 79%", "motion": "stretches Mn–O and Ti–O"}, {"frequency_cm-1": 762, "symmetry": "A1 (∥ c)", "relative_intensity": 0, "raman_active": true, "kinetic_energy": "O 100%"}, {"frequency_cm-1": 806, "symmetry": "B2", "relative_intensity": null, "raman_active": true, "kinetic_energy": "O 99%"}]}, "structure": {"cell": {"a": 4.616, "c": 9.071}, "sites": [["Mn", "2a", 0, 0, 0], ["Hf", "2a", 0, 0, 0.3322], ["Ti", "2a", 0, 0, 0.666], ["O", "4c", 0.1836, 0.1836, 0.8376], ["O", "4c", 0.1976, 0.1976, 0.1558], ["O", "4c", 0.2052, 0.2052, 0.5078]], "relaxed_in": "r²SCAN+U (U = 1.7 eV on Mn and 1.4 eV on Ti)", "starting_structure": "a calculated one from the Alexandria database"}, "ground_state": {"method": "r²SCAN+U", "program": "dft", "energy_above_hull_meV_per_atom": 58, "magnetic_order": "antiferromagnetic"}, "notes_on_the_results": {"notes": ["The Born charges, as means over directions and each element's atoms, are 4.86 for Mn, 6.11 for Hf, 6.38 for Ti and −2.89 for O. A line's dipole needn't follow from the mean Born charges, since their principal values run from 3.67 to 5.55 for Mn and from −4.79 to −1.17 for O."]}, "run_times": {"this_property": ["r²SCAN+U finite-difference Γ-point phonons with their ground state (36 atoms, 72 k-points, spin-polarised): 86 min on 16 vCPUs (Intel Xeon).", "r²SCAN+U single point with Berry-phase polarisation, 55 runs (36 atoms, 128 k-points, spin-polarised): 70 s to 8.7 min each on 16 vCPUs, summing to 3.0 h.", "HSE06 single point (36 atoms, 24 k-points, spin-polarised): 1.8 min on 16 vCPUs (Intel Xeon).", "HSE06 DFPT permittivity and Born charges with their ground state (36 atoms, 24 k-points, further k-points of its own for the field's response, spin-polarised): 19 min on 32 vCPUs (Intel Xeon).", "Together these used 81 vCPU-hours."]}}